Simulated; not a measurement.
{"formula": "Pd3CuAl4", "space_group": "R3", "property": "surface energy and work function", "of": {"face": "(0 1 -1 2)", "terminations": ["Pd (out of PdAl), with Al at 0.64 Å, Al at 1.04 Å, PdAl at 1.69 Å and Pd at 2.39 Å beneath it as cut", "Al (out of PdAl), with Cu at 0.70 Å beneath it as cut"]}, "method": {"name": "r²SCAN on a slab", "program": "dft", "known_error": "In our r²SCAN tests, work functions were 0.2 eV too low on average and up to 0.7 (37 faces of 16 crystals), and five elements' mean surface energies within 21% of measurement; compounds' are untested."}, "notes": ["The surface stress is rough: in our test on one face of a metal, it went from 0.8 to 1.9 N/m with the mesh and the thickness.", "The cut shares one plane's atoms unevenly between the two sides, and a face that ends in a whole plane can have very different values.", "The cut breaks 24.2 Pd–Al (2.53 to 2.64 Å), 18.1 Al–Al (2.98 to 2.99 Å), 12.1 Pd–Pd (2.96 to 3.03 Å), 6.0 Cu–Al (2.63 Å) and 6.0 Pd–Cu (2.96 Å) bonds per nm², for the two new faces together.", "The slab's two sides differ, so its energy and stress are their means, and any pair of numbers is in the order of the terminations.", "The slab is bare and stoichiometric. A learned potential (PET-OMat) chose its cut and starting positions, from which r²SCAN relaxed it, with its middle held. A reconstruction may have been missed, and no other thickness was tried."], "caution": "The crystal's structure or ground state is in some doubt; see the notes after the results.", "structure": {"cell": {"a": 6.843, "c": 8.37}, "sites": [["Pd", "9b", 0.0304, 0.7607, 0], ["Cu", "3a", 0, 0, 0.5312], ["Al", "3a", 0, 0, 0.2285], ["Al", "9b", 0.1024, 0.3969, 0.4348]], "relaxed_in": "r²SCAN", "starting_structure": "a guess, made by putting other elements into another crystal's structure, and relaxing or resizing it with learned potentials", "slab": {"atoms": 24, "thickness_A": 10.3, "surface_cell": {"a": 4.84, "b": 6.84, "gamma": 90.0}}}, "values": {"mean_surface_energy_J_per_m2": 1.79, "work_function_eV": [4.32, 4.51], "mean_tensile_surface_stress_averaged_over_directions_N_per_m": 1.2, "outer_atoms_move_out_from_slab_middle_A": [{"Pd": -0.24}, {"Al": -0.27}]}, "ground_state": {"method": "r²SCAN", "program": "dft", "energy_above_hull_meV_per_atom": 0, "magnetic_order": "none"}, "notes_on_the_results": {"notes": ["Another cut of this face gives 1.77 J/m², as the mean of its two sides.", "The remaining notes are on the crystal's structure and ground state.", "Learned potentials relaxed some other structures of this formula and put them higher, and DFT didn't calculate them, so one may still be lower."]}, "run_times": {"this_property": ["The learned potential PET-OMat, first guess at the structure, which DFT may not use (8 atoms): 9 s on 4 vCPUs (AMD EPYC).", "The learned potential PET-OMat, screening and relaxations of candidate slabs, 3 runs (at most 112 atoms): from 32 s (1 face) to 2.1 min (12 faces) on 16 vCPUs, summing to 3.8 min.", "r²SCAN relaxation in a fixed cell, 6 runs (24 atoms, cell with vacuum, 4 steps): from 46 s to 72 s (both of those: 48 k-points) on 16 vCPUs (Intel Xeon), summing to 5.8 min.", "r²SCAN single point, 9 runs: from 32 s (24 atoms, 96 k-points, cell with vacuum) to 1.9 min (24 atoms, 144 k-points, cell with vacuum) on 16 vCPUs, summing to 12 min.", "Together these used 5.7 vCPU-hours.", "These runs were for 6 cuts of its faces together."]}}